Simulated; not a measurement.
{"material": "amorphous SiO₂/largely crystalline HfO₂ with an oxide layer of Ta, at 3.6×10¹⁴ cations/cm²", "family": "thinner and thicker dipole layers between amorphous silica and largely crystalline hafnia", "design": {"dopant": "Ta", "codopant": null, "share": 50, "cations": 4}, "added_cations_1e14_per_cm2": {"Ta": 3.63}, "method": "Learned potentials made this structure. NEP89 quenched the two films, and PET-MAD relaxed them, and then, with every mass set to 25 u, melted the middle of the stack at 5000 K, held it at 3200 K for 4.5 ps, cooled it to 1400 K in 9 ps and then to 100 K, and relaxed it. r²SCAN at 500 eV (PAW, Γ point, dipole correction) then relaxed it for up to 12 steps, towards 0.12 eV/Å. Atoms tagged 0 stayed where the potentials put them, and those tagged 2 moved as one body. The undoped stacks' and crystalline oxides' values were calculated beforehand in the DFT code, with the same PAW files. A threshold shift is the vacuum step of a blank, which is the same stack with a layer of HfO₂, less this stack's. The blank's layer has as many cations as this one. What HSE06 adds to the blank is taken from a blank with eight. No cell was tested for whether bonds still join the silica to the hafnia.", "check_against_measurements": "At this dose the method failed its check. With La, Al and Y, mean shifts from the blank were 0.165 V off, where predicting no shift gives 0.166, though the three came out in the measured order. From the stack with no layer, which wasn't the check's zero, they were 0.05 V off. The measured values were interpolated or scaled from other doses, and the other elements and quantities are unchecked at this one. Measured with Ta alone, in other stacks: about +0.1 V from a cap of unknown dose (Sato et al., VLSI Symposium 2008).", "limits": "There is no silicon channel, gate metal or fixed charge, and the layer was put at the interface by hand. The potentials have no explicit long-range electrostatics. PET-MAD's energies favour large dipoles more than r²SCAN's do, so it probably exaggerates differences between layers. The slab's free faces can set its gap. The melt's height is fixed by an assumed volume for each oxide, which the added thickness mostly repeats.", "note": "This is one small glass. Its step scatters from glass to glass by 0.6 to 1.2 V, depending on the layer, so only the mean of many is a prediction. A state's shares are as the DFT code divides it among the atoms, and another division would give other shares.", "zero_of_the_shifts": "The blank only adds HfO₂ to HfO₂, which should shift nothing, yet its vacuum step lies 0.21 ± 0.05 V from that of the stack with no layer, for an unknown cause. So the zero of these shifts is unsure by about that much, and those from the blank were mostly more negative than the measured ones.", "threshold_shift_of_all_cells_V": {"mean": -0.264, "standard_error": 0.068, "cells": 128, "mean_from_the_stack_with_no_layer": -0.051}, "r2SCAN": {"vacuum_step_hafnia_less_silica_eV": 0.18, "slab_gap_eV": 3.045, "highest_filled_state_shares": {"Si": 0.0, "O": 0.95, "Hf": 0.05, "Ta": 0.0}, "lowest_empty_state_shares": {"Si": 0.01, "O": 0.37, "Hf": 0.07, "Ta": 0.54}, "threshold_shift_V": -1.781, "largest_force_left_eV_per_angstrom": 0.079, "dopants": {"Ta": {"effective_coordination_number": 5.3, "oxygen_bond_angstrom": 1.952, "share_of_its_oxygens_on_Si": 0.21, "share_of_its_oxygens_on_Hf": 0.68}}, "Si_O_Si_bridges": 43, "oxygens_on_one_Si": 10, "O_O_bonds": 0}, "structure_from_the_learned_potentials": {"cell_angstrom": [10.5, 10.5, 28.0], "elements": "Si Si O O Si O O Si O Si Si Si O O O O Si Si O O O O Si O O O O O Si O Si O O O O O Si O Si O Si O O O O O O O O O Si O Si Si Si Si O Si O O O O O Si Si O O O O O O Si O O O O O O Hf O O O O O Hf O O Hf O Hf O O Hf O O O Hf Hf O Hf Hf O O Hf O O O O Hf Hf O Hf Hf Hf O O O O Hf O O O O O O O Hf O Hf Hf O O Hf O O O O Hf Hf Hf O Hf O O O O O O Ta O Ta O O O Ta O Ta O", "tags": "10011110111001011101001010100101101010011100011111101000111000010011101011221221211222222111112112122221121222212121111222111111212221212121112211111111111111", "positions_angstrom": [[6.625, 5.538, 12.004], [10.06, 7.42, 6.181], [2.42, 7.739, 7.319], [3.436, 7.954, 9.618], [7.876, 9.937, 12.062], [0.742, 3.341, 9.434], [9.471, 5.215, 9.745], [6.4, 3.985, 6.727], [5.195, 10.149, 10.176], [2.803, 1.685, 11.73], [5.457, 4.52, 17.496], [7.18, 6.887, 5.875], [9.618, 8.591, 7.233], [8.517, 10.336, 13.5], [2.889, 2.609, 8.243], [0.486, 9.665, 9.736], [10.02, 3.778, 10.38], [7.992, 4.498, 9.44], [6.654, 5.325, 5.785], [3.2, 5.999, 11.448], [2.307, 5.9, 5.524], [6.117, 7.909, 5.144], [4.02, 4.591, 11.263], [0.992, 3.598, 6.717], [4.415, 4.468, 9.71], [8.722, 7.001, 5.315], [9.152, 7.734, 14.191], [6.251, 1.048, 8.291], [8.091, 9.01, 7.598], [3.788, 8.626, 11.994], [3.432, 8.661, 8.169], [4.06, 0.756, 12.371], [1.689, 1.836, 12.867], [0.709, 1.144, 8.165], [6.153, 7.054, 12.235], [4.889, 4.062, 7.297], [0.807, 3.182, 13.251], [2.571, 5.163, 7.998], [4.986, 8.916, 5.769], [8.991, 8.877, 11.387], [1.591, 0.189, 9.129], [2.306, 0.884, 10.424], [0.806, 8.001, 5.277], [0.138, 6.085, 6.942], [6.625, 2.439, 6.146], [6.67, 8.913, 15.205], [7.489, 0.563, 10.932], [7.794, 5.28, 13.1], [8.567, 3.054, 10.037], [10.433, 3.584, 11.923], [2.878, 7.532, 11.071], [2.778, 10.134, 8.162], [0.148, 8.975, 11.153], [1.266, 2.675, 8.052], [3.678, 4.028, 8.363], [6.469, 0.862, 6.666], [1.253, 7.74, 11.218], [4.783, 9.907, 11.718], [6.989, 5.263, 10.438], [7.447, 4.266, 7.926], [7.717, 10.283, 6.61], [4.834, 8.659, 7.375], [3.55, 8.438, 5.082], [6.654, 0.129, 9.576], [1.484, 5.181, 6.772], [7.299, 7.582, 7.36], [3.232, 3.2, 11.465], [7.627, 9.442, 9.067], [0.006, 2.581, 14.532], [5.354, 0.035, 5.742], [6.224, 9.572, 12.502], [2.321, 7.546, 5.704], [4.154, 9.398, 14.668], [5.697, 6.087, 17.803], [3.651, 4.328, 22.867], [6.096, 7.822, 22.914], [5.195, 8.926, 17.969], [6.416, 6.071, 21.102], [7.533, 0.823, 21.382], [2.772, 6.759, 16.551], [3.695, 6.067, 20.906], [8.655, 1.917, 16.548], [2.549, 7.72, 19.256], [8.95, 9.57, 20.905], [7.534, 4.322, 21.388], [8.904, 7.823, 22.863], [3.65, 0.823, 22.857], [2.285, 7.82, 21.384], [6.092, 0.818, 22.907], [5.473, 7.881, 13.92], [3.752, 6.818, 14.344], [0.159, 6.447, 18.445], [1.161, 0.308, 16.833], [0.098, 10.064, 18.294], [8.898, 0.825, 22.859], [0.533, 9.834, 12.475], [2.004, 5.997, 18.256], [10.198, 6.07, 22.491], [7.866, 7.84, 19.095], [2.285, 4.322, 21.388], [4.95, 9.568, 22.486], [6.415, 2.573, 21.1], [1.17, 9.571, 21.104], [2.964, 4.899, 15.135], [1.664, 4.473, 13.683], [6.095, 4.318, 22.918], [3.814, 3.137, 14.59], [8.944, 2.576, 20.906], [4.947, 6.069, 22.494], [2.282, 0.822, 21.386], [3.694, 2.578, 20.907], [8.789, 5.968, 18.679], [7.536, 7.82, 21.388], [3.373, 2.627, 18.497], [1.166, 6.07, 21.097], [7.752, 0.958, 19.188], [5.308, 3.212, 18.601], [7.564, 4.466, 19.325], [7.666, 2.816, 18.152], [8.902, 4.328, 22.864], [3.698, 9.568, 20.901], [1.165, 2.571, 21.097], [2.742, 0.777, 19.173], [1.68, 10.075, 14.901], [2.343, 4.224, 19.184], [6.711, 3.879, 16.703], [7.77, 0.236, 15.505], [7.76, 9.625, 17.172], [10.197, 9.57, 22.493], [4.17, 1.259, 14.953], [0.846, 7.818, 22.914], [0.841, 0.822, 22.915], [4.947, 2.571, 22.493], [3.403, 1.331, 16.748], [0.845, 4.318, 22.914], [1.334, 4.639, 16.419], [3.654, 7.821, 22.856], [3.546, 9.38, 18.807], [10.196, 2.571, 22.491], [6.593, 7.819, 17.056], [9.434, 4.822, 15.223], [8.784, 9.769, 18.844], [6.421, 9.569, 21.094], [8.944, 6.073, 20.905], [9.902, 10.233, 15.674], [6.371, 6.494, 15.119], [3.901, 4.335, 16.964], [0.997, 2.22, 17.277], [8.286, 6.158, 14.788], [5.302, 4.588, 12.237], [10.456, 9.224, 14.179], [9.365, 4.049, 17.822], [6.073, 1.204, 15.222], [8.322, 6.662, 16.764], [10.333, 3.413, 16.301], [1.126, 7.72, 14.478], [2.713, 8.295, 15.35], [2.48, 9.24, 17.072]]}, "structure_after_r2SCAN": {"cell_angstrom": [10.5, 10.5, 28.0], "elements": "Si Si O O Si O O Si O Si Si Si O O O O Si Si O O O O Si O O O O O Si O Si O O O O O Si O Si O Si O O O O O O O O O Si O Si Si Si Si O Si O O O O O Si Si O O O O O O Si O O O O O O Hf O O O O O Hf O O Hf O Hf O O Hf O O O Hf Hf O Hf Hf O O Hf O O O O Hf Hf O Hf Hf Hf O O O O Hf O O O O O O O Hf O Hf Hf O O Hf O O O O Hf Hf Hf O Hf O O O O O O Ta O Ta O O O Ta O Ta O", "tags": "10011110111001011101001010100101101010011100011111101000111000010011101011221221211222222111112112122221121222212121111222111111212221212121112211111111111111", "positions_angstrom": [[6.564, 5.447, 12.006], [10.06, 7.42, 6.181], [2.42, 7.739, 7.319], [3.423, 7.92, 9.596], [7.816, 9.852, 12.046], [0.728, 3.35, 9.418], [9.42, 5.158, 9.813], [6.4, 3.985, 6.727], [5.165, 10.116, 10.147], [2.778, 1.631, 11.739], [5.313, 4.32, 17.522], [7.18, 6.887, 5.875], [9.618, 8.591, 7.233], [8.444, 10.21, 13.493], [2.889, 2.609, 8.243], [0.451, 9.655, 9.717], [9.989, 3.702, 10.379], [7.963, 4.433, 9.458], [6.654, 5.325, 5.785], [3.127, 5.954, 11.414], [2.307, 5.9, 5.524], [6.117, 7.909, 5.144], [3.949, 4.545, 11.271], [0.992, 3.598, 6.717], [4.388, 4.429, 9.726], [8.722, 7.001, 5.315], [9.094, 7.6, 14.204], [6.251, 1.048, 8.291], [8.091, 9.01, 7.598], [3.742, 8.573, 11.959], [3.432, 8.661, 8.169], [4.04, 0.698, 12.341], [1.674, 1.731, 12.885], [0.709, 1.144, 8.165], [6.097, 6.969, 12.207], [4.889, 4.062, 7.297], [0.735, 3.045, 13.254], [2.571, 5.163, 7.998], [4.986, 8.916, 5.769], [8.935, 8.814, 11.34], [1.57, 0.169, 9.125], [2.278, 0.848, 10.421], [0.806, 8.001, 5.277], [0.138, 6.085, 6.942], [6.625, 2.439, 6.146], [6.566, 8.75, 15.173], [7.448, 0.524, 10.947], [7.742, 5.169, 13.07], [8.556, 2.968, 9.973], [10.382, 3.429, 11.905], [2.827, 7.494, 11.036], [2.778, 10.134, 8.162], [0.095, 8.941, 11.125], [1.266, 2.675, 8.052], [3.678, 4.028, 8.363], [6.469, 0.862, 6.666], [1.21, 7.716, 11.164], [4.748, 9.847, 11.69], [6.918, 5.14, 10.443], [7.447, 4.266, 7.926], [7.717, 10.283, 6.61], [4.834, 8.659, 7.375], [3.55, 8.438, 5.082], [6.63, 0.112, 9.578], [1.484, 5.181, 6.772], [7.299, 7.582, 7.36], [3.155, 3.156, 11.451], [7.609, 9.437, 9.056], [-0.102, 2.42, 14.491], [5.354, 0.035, 5.742], [6.173, 9.484, 12.464], [2.321, 7.546, 5.704], [4.041, 9.258, 14.64], [5.623, 5.88, 17.809], [3.492, 4.072, 22.857], [5.938, 7.566, 22.904], [5.057, 8.7, 17.938], [6.258, 5.814, 21.092], [7.374, 0.566, 21.372], [2.539, 6.572, 16.495], [3.537, 5.811, 20.896], [8.518, 1.717, 16.528], [2.416, 7.471, 19.223], [8.791, 9.314, 20.895], [7.375, 4.066, 21.378], [8.745, 7.567, 22.853], [3.491, 0.567, 22.847], [2.126, 7.564, 21.374], [5.933, 0.562, 22.897], [5.382, 7.748, 13.904], [3.686, 6.675, 14.362], [0.04, 6.138, 18.453], [1.016, 0.09, 16.887], [-0.065, 9.809, 18.299], [8.739, 0.568, 22.849], [0.452, 9.791, 12.453], [1.892, 5.744, 18.243], [10.039, 5.814, 22.481], [7.724, 7.605, 19.075], [2.126, 4.066, 21.378], [4.791, 9.312, 22.476], [6.256, 2.316, 21.09], [1.011, 9.315, 21.094], [2.85, 4.752, 15.158], [1.579, 4.345, 13.676], [5.937, 4.061, 22.908], [3.723, 3.0, 14.628], [8.785, 2.32, 20.896], [4.788, 5.813, 22.484], [2.123, 0.566, 21.376], [3.536, 2.322, 20.898], [8.655, 5.73, 18.688], [7.378, 7.564, 21.378], [3.23, 2.394, 18.554], [1.007, 5.814, 21.087], [7.585, 0.718, 19.174], [5.155, 3.0, 18.603], [7.42, 4.224, 19.311], [7.515, 2.591, 18.135], [8.743, 4.072, 22.854], [3.539, 9.312, 20.892], [1.006, 2.315, 21.087], [2.568, 0.518, 19.146], [1.568, 9.936, 14.921], [2.167, 3.967, 19.188], [6.535, 3.652, 16.698], [7.653, 0.046, 15.506], [7.634, 9.417, 17.158], [10.038, 9.314, 22.483], [4.058, 1.114, 14.988], [0.688, 7.562, 22.904], [0.682, 0.566, 22.905], [4.788, 2.315, 22.483], [3.304, 1.183, 16.77], [0.686, 4.062, 22.904], [1.208, 4.393, 16.399], [3.495, 7.565, 22.846], [3.417, 9.13, 18.81], [10.037, 2.315, 22.481], [6.478, 7.616, 17.049], [9.317, 4.637, 15.204], [8.621, 9.534, 18.849], [6.262, 9.313, 21.084], [8.785, 5.816, 20.895], [9.786, 10.047, 15.681], [6.286, 6.339, 15.088], [3.736, 4.232, 17.03], [0.828, 1.995, 17.284], [8.216, 6.019, 14.794], [5.222, 4.525, 12.252], [10.37, 9.114, 14.148], [9.204, 3.836, 17.786], [5.955, 1.016, 15.225], [8.226, 6.475, 16.753], [10.194, 3.199, 16.288], [1.087, 7.618, 14.325], [2.604, 8.14, 15.328], [2.378, 9.056, 17.06]]}, "run_times": ["melt and quench of 2 cells with the learned potential PET-MAD, 64 runs (158 atoms): 1,997 to 5,531 s each on 4 vCPUs (AMD EPYC, Intel Xeon).", "r²SCAN relaxation, 128 runs (158 atoms): 118 to 1,079 s each on 16 vCPUs (AMD EPYC, Intel Xeon).", "HSE06 single point, 4 runs (158 atoms): 459 to 984 s each on 16 vCPUs (AMD EPYC, Intel Xeon)."]}